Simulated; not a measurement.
{"formula": "ZnGeN2", "space_group": "P2_1/c", "property": "large polarons", "method": {"name": "r²SCAN, by Fröhlich's model and Feynman's solution of it, from the band masses, the Born charges and the vibrations at Γ", "program": "dft", "known_error": "In our tests on six simple semiconductors and halides, the electrons' coupling lay within 20% of the value that follows from measurements in five (listed by Devreese, arXiv:cond-mat/0004497) and was half of it in CuCl (whose measured phonon we took from memory), and holes, edges of d or f bands and compounds of Pb, Bi or Po weren't tested."}, "notes": ["Masses are in electron masses, at the polar phonons' energy from each band edge, and α is the Fröhlich coupling. The model leaves out short-range forces, which can trap a carrier whatever its α.", "The remaining notes are on the crystal's structure and ground state.", "The gap in r²SCAN is typically 20 to 30% too narrow, by our tests."], "values": {"electron_frohlich_coupling": 0.514, "electron_polaron_binding_meV": 40, "electron_polaron_mass_m_e": 0.23, "hole_frohlich_coupling": 1.81, "hole_polaron_binding_meV": 141, "hole_polaron_mass_m_e": 2.6, "mean_longitudinal_polar_phonon_meV": 77}, "structure": {"cell": {"a": 5.477, "b": 6.381, "c": 5.47, "beta": 91.22}, "sites": [["Zn", "4e", 0.1751, 0.1325, 0.4063], ["Ge", "4e", 0.3327, 0.6373, 0.4156], ["N", "4e", 0.2038, 0.6468, 0.101], ["N", "4e", 0.3206, 0.1218, 0.0766]], "relaxed_in": "r²SCAN", "starting_structure": "a calculated one from the Alexandria database"}, "ground_state": {"method": "r²SCAN", "program": "dft", "energy_above_hull_meV_per_atom": 81, "magnetic_order": "none"}, "notes_on_the_results": {"notes": ["ε∞ is 5.36 and ε₀ is 9.68, and 1/ε∞ − 1/ε₀, as a mean over directions, is 0.0832. The longitudinal polar modes that screen most lie between 34 and 100 meV.", "Electrons, at Γ: the conductivity mass is 0.21, and α uses ⟨√m⟩² = 0.21. Summed over the polar modes, α is 0.51, and with a mean phonon of 76 meV the length √(ħ/2mω) is 15.6 Å. The polaron is bound by 39.6 meV, and its mass is 0.23.", "Holes, at Γ: the conductivity mass is 1.8, and α uses ⟨√m⟩² = 2.5. Summed over the polar modes, α is 1.81, and with a mean phonon of 76 meV the length √(ħ/2mω) is 4.5 Å. That is only a few atomic spacings, so the model's values are rough. The polaron is bound by 141 meV, and its mass is 2.6. With the band's anisotropy, the coupling adds to the polaron's mass, to first order, as α = 2.08 would in a round band. By direction and band, the masses run from about 0.35 to 5.0 or more, so one mass stands for them only roughly. The band is no ellipsoid, and by a rough estimate its warping could change the polaron's mass by a tenth to a fifth.", "Each band within 0.12 eV of an edge is calculated out to 0.4 Å⁻¹ from it, and interpolated smoothly between the calculated directions. The conductivity mass is from the carriers' mean squared speed in those bands, by Boltzmann's weights. Their kT is set to two fifths of the phonons' energy, so that a parabolic band's current would be carried at that energy.", "For the coupling and the range of masses, a band is taken as a parabola in each direction, which understates α and the polaron's mass where it flattens further out. Where it doesn't reach the phonons' energy, the parabola is fitted where it comes nearest to that, and is rough. In the coupling, a split-off band counts by its Boltzmann factor at 300 K, or is left out if it's over 0.04 eV away and flat in some direction. A polaron's mass is the conductivity mass times the factor that Feynman's whole solution gives for the ellipsoid that best fits its band.", "The remaining notes are on the crystal's structure and ground state.", "The crystal lies 81 meV per atom above another structure of this formula, a measured one (COD 1528213) in space group Pna2_1."]}, "run_times": {"this_property": ["r²SCAN DFPT Γ-point phonons, permittivity and Born charges with their ground state (16 atoms, 90 k-points, further k-points of its own for the field's response): 99 s on 16 vCPUs (Intel Xeon).", "r²SCAN single point with band energies (16 atoms, 54 k-points, bands at 105 k-points): 6 s on 16 vCPUs (AMD EPYC).", "Together these used 28 vCPU-minutes."]}}